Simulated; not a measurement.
{"formula": "BaPb3I8", "space_group": "R-3m", "property": "Bader charges", "method": {"name": "r²SCAN+rVV10, with Bader's analysis of the density", "program": "our DFT code", "known_error": "In our tests on over 100 crystals, our DFT code's and VASP's mean charges of an element differed by 0.01 e in the median, and by about 0.3 e at most, in perchlorates, where our DFT code's match a calculation with all the electrons."}, "notes": ["Sites are numbered by element in the order of the structure's list, and are given only where an element's atoms differ by 0.05 e or more.", "A Bader charge is not an oxidation state: in a salt it's usually smaller, and in an alloy it also counts how the atoms share the space.", "Our own script averages the atoms' charges, and gives any maximum of the density on a bond between two like atoms of a non-metal or metalloid to those atoms.", "The values leave out spin–orbit coupling.", "The remaining notes are on the crystal's structure and ground state.", "Without spin–orbit coupling, the gap in r²SCAN+rVV10 of a halide of Tl or Pb is typically about 10% too narrow.", "With spin–orbit coupling a gap in r²SCAN+rVV10 is usually too narrow, so it needn't be nearer the real one than the gap without."], "values": {"mean_charges_e": {"Ba": 1.46, "Pb": 1.01, "I": -0.56}, "charges_of_unlike_sites_e": {"I1": -0.51, "I2": -0.51, "I3": -0.51, "I4": -0.73}, "mean_basin_volumes_Å3": {"Ba": 28.2, "Pb": 27.4, "I": 52.1}}, "structure": {"cell": {"a": 4.689, "c": 84.007}, "sites": [["Ba", "3a", 0, 0, 0], ["Pb", "3b", 0, 0, 0.5], ["Pb", "6c", 0, 0, 0.4184], ["I", "6c", 0, 0, 0.0636], ["I", "6c", 0, 0, 0.1451], ["I", "6c", 0, 0, 0.2267], ["I", "6c", 0, 0, 0.309]], "relaxed_in": "r²SCAN+rVV10", "starting_structure": "a calculated one, made by putting other elements into a structure from the Materials Project or the Crystallography Open Database and relaxing it with the learned potential PET-OMat"}, "ground_state": {"method": "r²SCAN+rVV10", "program": "our DFT code", "energy_above_hull_meV_per_atom": 42, "magnetic_order": "none"}, "notes_on_the_results": {"notes": ["The remaining notes are on the crystal's structure and ground state.", "Another structure of this formula, one from Alexandria in space group R-3m too but with its atoms arranged differently, lies 8 meV per atom below the crystal."]}, "run_times": {"this_property": ["Our DFT code, r²SCAN+rVV10 single point with Bader charges (12 atoms, 100 k-points): 55 s on 4 vCPUs (Intel Xeon)."]}}